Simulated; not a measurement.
{"formula": "KCeAgTe3", "space_group": "P2_1/m", "property": "spin–orbit splittings at the band edges", "method": {"name": "r²SCAN with spin–orbit coupling", "program": "dft", "known_error": "In our tests on 11 semiconductors with no atom heavier than tellurium, r²SCAN's split-off energies were typically 5% under the measured ones (in Carrier and Wei, arXiv:cond-mat/0403409), while its gaps are usually too narrow, and its spin splittings have had only one test against measurement (Sakano et al., arXiv:1205.3005)."}, "notes": ["The bands, and so the gap, were made self-consistent with spin–orbit coupling, with no atom moved.", "The crystal has an inversion, which with time reversal keeps every level twofold, so no band's spins are split.", "Coordinates of k are in the reciprocal axes of the conventional cell.", "The remaining notes are on the crystal's structure and ground state.", "r²SCAN leaves the 4f electron of trivalent Ce at the Fermi level, which can make an insulator a metal. A partly filled 4f shell has several states in r²SCAN, and a calculation can end in one that is up to 0.1 eV per atom above the lowest.", "The ground state's two gaps alone don't show whether spin–orbit coupling has inverted the bands.", "r²SCAN+rVV10 puts Cu's and Ag's filled d levels too high, so such a compound's gap is typically 0.6 to 1.1 eV too narrow, and can close."], "caution": "Some of these results are doubtful; see the notes after them.", "values": {"r²SCAN_gap_without_the_coupling_eV": 0.23, "r²SCAN_gap_with_the_coupling_eV": 0.15, "valence_top_at": "Γ", "conduction_bottom_at": "near k = (0, 0.46, 0)", "valence_spin_splitting_meV": 0, "valence_spin_splitting_coefficient_α_eV_Å": 0, "conduction_spin_splitting_meV": 0, "conduction_spin_splitting_coefficient_α_eV_Å": 0}, "structure": {"cell": {"a": 8.559, "b": 4.49, "c": 11.023, "beta": 108.02}, "sites": [["K", "2e", 0.2628, 0.25, 0.3086], ["Ag", "2e", 0.0782, 0.25, 0.5925], ["Ce", "2e", 0.6947, 0.25, 0.1605], ["Te", "2e", 0.0645, 0.25, 0.8445], ["Te", "2e", 0.566, 0.25, 0.8635], ["Te", "2e", 0.7336, 0.25, 0.4431]], "relaxed_in": "r²SCAN+rVV10", "starting_structure": "a calculated one from the Alexandria database"}, "ground_state": {"method": "r²SCAN+rVV10", "program": "dft", "energy_above_hull_meV_per_atom": 52, "magnetic_order": "none"}, "notes_on_the_results": {"notes": ["In so narrow a gap the coupling may have inverted the bands, which this calculation doesn't check.", "Without the coupling, neither edge is a threefold level that lies clear of the other bands, so no split-off energy is given.", "The remaining notes are on the crystal's structure and ground state.", "Its Ce comes out tetravalent, with no moment, which is doubtful in a compound without N, O, F or Cl: in our tests Ce was trivalent in all 30 such compounds that had a gap and a measured structure, though most of their formulas ask for that. So the real crystal, if it exists, may have moments on Ce, and then a narrower gap or none, whatever the method's usual error."]}, "run_times": {"this_property": ["r²SCAN single point, 2 runs (12 atoms): 17 s (30 k-points) and 41 s (100 k-points) on 4 vCPUs (Intel Xeon).", "r²SCAN single point with band energies, 2 runs (12 atoms, 60 k-points): 17 s (bands at 110 k-points) and 19 s (bands at 36 k-points) on 16 vCPUs (Intel Xeon).", "r²SCAN+SOC single point with band energies (12 atoms, 36 k-points, with a search for the band edges over many further k-points): 30 s on 16 vCPUs (Intel Xeon).", "Together these used 21 vCPU-minutes."]}}